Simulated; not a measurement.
{"material": "amorphous Ca₀.₆Al₀.₄O₁.₂ on GaN", "family": "amorphous insulators on GaN and silicon carbide", "design": {"channel": "GaN", "host": "Ca", "guest": "Al", "share": 0.4, "nitrogen": 0}, "what": "one periodic stack of amorphous Ca₀.₆Al₀.₄O₁.₂ and GaN(0001), with two interfaces", "formula": "Al22Ca33Ga120H18N120O75", "method": "Quenched from the melt with the learned potential PET-MAD, and partly relaxed in r²SCAN with the channel's inner planes held. The barriers use this stack's line-up, HSE06 edges for the channel, and dielectric-dependent PBE0 edges for the vibrating glass. The channel is two mirrored halves, whose backs are capped with hydrogen and face each other across a gap.", "check_against_measurements": {"summary": "Barriers for holes were compared with 18 photoemission values from three groups, mostly of simple oxides on GaN. A change of insulator within one group's values was 0.63 eV off, against 1.03 eV for predicting no change, but among the metal oxides alone it was hardly better than predicting no change. Barriers for electrons failed the same check (1.6 eV off, no better than no change), and oxynitrides, the interface's own dipole and the other properties are unchecked.", "properties": {"barrier for holes": {"bar": "missed, with an error in a change of 0.63 eV, where 0.5 was allowed and predicting no change gives 1.03", "least_change_taken_as_resolved": "0.65 eV"}}, "failed": {"barrier for electrons": "an error in a change of 1.63 eV, against a bar of 0.50 and 1.60 for predicting no change"}}, "known_limit": "Against 12 measured cases on GaN and SiC, ten of this method's conduction edges were within about 0.8 eV, as often high as low. MgO's was about 3 eV too low, and that of an oxide of Al and Ti 1.5 eV too high. So a change in the barrier for electrons between insulators was no better than predicting none.", "caveats": ["By our own rule, a cell is partly crystallised if its cations' strongest Bragg peak is over half a perfect crystal's. Glassy ones have 0.15 to 0.4 of it, and some lie between.", "The hybrid's gaps of these glasses can miss those of real films by about 2 eV either way. Silica's is 9.9 eV against a measured 8.9 (Afanas'ev and Stesmans, 2000), and MgO's barriers on GaN are 2.3 eV for holes and 0.1 for electrons, against a measured 1.2 and 2.8 (Supardan and colleagues, 2019)."], "quench_ps": 13.8, "partly_crystallised": false, "strongest_bragg_peak_of_the_cations": 0.249, "barriers_ev": {"electrons": 1.283, "holes": 1.553}, "r2scan_gap_at_one_k_point_ev": 2.422, "largest_force_left_ev_angstrom": 0.112, "structure_from_learned_potential": {"lattice_angstrom": [[9.567, 5.524, 0.0], [-9.567, 5.524, 0.0], [0.0, 0.0, 51.127]], "sites_fractional": [["Ga", 0.0041, 0.5018, 0.5405], ["Ga", 0.1659, 0.8326, 0.5485], ["Ga", 0.0066, 0.0051, 0.5483], ["Ga", 0.1746, 0.337, 0.5492], ["Ga", 0.3401, 0.6677, 0.5484], ["Ga", 0.336, 0.1699, 0.5501], ["Ga", 0.5055, 0.5017, 0.552], ["Ga", 0.6784, 0.8387, 0.5488], ["Ga", 0.5017, 0.0023, 0.5511], ["Ga", 0.665, 0.332, 0.5486], ["Ga", 0.8371, 0.6739, 0.5498], ["Ga", 0.8403, 0.1765, 0.5494], ["N", 0.173, 0.6687, 0.5353], ["N", 0.3347, 0.0001, 0.5371], ["N", 0.1712, 0.1713, 0.5361], ["N", 0.3396, 0.5021, 0.5367], ["N", 0.5066, 0.8368, 0.5375], ["N", 0.5015, 0.336, 0.5363], ["N", 0.6691, 0.667, 0.5366], ["N", 0.8405, 0.0099, 0.5363], ["N", 0.6691, 0.1667, 0.5366], ["N", 0.8367, 0.5041, 0.5369], ["N", 0.0027, 0.8352, 0.5356], ["N", 0.0081, 0.3369, 0.5351], ["Ga", 0.1699, 0.6694, 0.4968], ["Ga", 0.3343, 0.0009, 0.4987], ["Ga", 0.1677, 0.1671, 0.4982], ["Ga", 0.3348, 0.4999, 0.4985], ["Ga", 0.5017, 0.8348, 0.4987], ["Ga", 0.4992, 0.3339, 0.4985], ["Ga", 0.6659, 0.6659, 0.4986], ["Ga", 0.8343, 0.0013, 0.4982], ["Ga", 0.6665, 0.1659, 0.4985], ["Ga", 0.8311, 0.5007, 0.4975], ["Ga", 0.0001, 0.8334, 0.4979], ["Ga", 0.001, 0.331, 0.4969], ["N", 0.0, 0.5, 0.4855], ["N", 0.1667, 0.8333, 0.4855], ["N", 0.0, 0.0, 0.4855], ["N", 0.1667, 0.3333, 0.4855], ["N", 0.3333, 0.6667, 0.4855], ["N", 0.3333, 0.1667, 0.4855], ["N", 0.5, 0.5, 0.4855], ["N", 0.6667, 0.8333, 0.4855], ["N", 0.5, 0.0, 0.4855], ["N", 0.6667, 0.3333, 0.4855], ["N", 0.8333, 0.6667, 0.4855], ["N", 0.8333, 0.1667, 0.4855], ["Ga", 0.0, 0.5, 0.4472], ["Ga", 0.1667, 0.8333, 0.4472], ["Ga", 0.0, 0.0, 0.4472], ["Ga", 0.1667, 0.3333, 0.4472], ["Ga", 0.3333, 0.6667, 0.4472], ["Ga", 0.3333, 0.1667, 0.4472], ["Ga", 0.5, 0.5, 0.4472], ["Ga", 0.6667, 0.8333, 0.4472], ["Ga", 0.5, 0.0, 0.4472], ["Ga", 0.6667, 0.3333, 0.4472], ["Ga", 0.8333, 0.6667, 0.4472], ["Ga", 0.8333, 0.1667, 0.4472], ["N", 0.1667, 0.6667, 0.4347], ["N", 0.3333, 1.0, 0.4347], ["N", 0.1667, 0.1667, 0.4347], ["N", 0.3333, 0.5, 0.4347], ["N", 0.5, 0.8333, 0.4347], ["N", 0.5, 0.3333, 0.4347], ["N", 0.6667, 0.6667, 0.4347], ["N", 0.8333, 1.0, 0.4347], ["N", 0.6667, 0.1667, 0.4347], ["N", 0.8333, 0.5, 0.4347], ["N", 0.0, 0.8333, 0.4347], ["N", 1.0, 0.3333, 0.4347], ["Ga", 0.1667, 0.6667, 0.3964], ["Ga", 0.3333, 1.0, 0.3964], ["Ga", 0.1667, 0.1667, 0.3964], ["Ga", 0.3333, 0.5, 0.3964], ["Ga", 0.5, 0.8333, 0.3964], ["Ga", 0.5, 0.3333, 0.3964], ["Ga", 0.6667, 0.6667, 0.3964], ["Ga", 0.8333, 1.0, 0.3964], ["Ga", 0.6667, 0.1667, 0.3964], ["Ga", 0.8333, 0.5, 0.3964], ["Ga", 0.0, 0.8333, 0.3964], ["Ga", 1.0, 0.3333, 0.3964], ["N", 0.0, 0.5, 0.3839], ["N", 0.1667, 0.8333, 0.3839], ["N", 0.0, 0.0, 0.3839], ["N", 0.1667, 0.3333, 0.3839], ["N", 0.3333, 0.6667, 0.3839], ["N", 0.3333, 0.1667, 0.3839], ["N", 0.5, 0.5, 0.3839], ["N", 0.6667, 0.8333, 0.3839], ["N", 0.5, 0.0, 0.3839], ["N", 0.6667, 0.3333, 0.3839], ["N", 0.8333, 0.6667, 0.3839], ["N", 0.8333, 0.1667, 0.3839], ["Ga", 0.0, 0.5, 0.3456], ["Ga", 0.1667, 0.8333, 0.3456], ["Ga", 0.0, 0.0, 0.3456], ["Ga", 0.1667, 0.3333, 0.3456], ["Ga", 0.3333, 0.6667, 0.3456], ["Ga", 0.3333, 0.1667, 0.3456], ["Ga", 0.5, 0.5, 0.3456], ["Ga", 0.6667, 0.8333, 0.3456], ["Ga", 0.5, 0.0, 0.3456], ["Ga", 0.6667, 0.3333, 0.3456], ["Ga", 0.8333, 0.6667, 0.3456], ["Ga", 0.8333, 0.1667, 0.3456], ["N", 0.1667, 0.6667, 0.3331], ["N", 0.3333, 1.0, 0.3331], ["N", 0.1667, 0.1667, 0.3331], ["N", 0.3333, 0.5, 0.3331], ["N", 0.5, 0.8333, 0.3331], ["N", 0.5, 0.3333, 0.3331], ["N", 0.6667, 0.6667, 0.3331], ["N", 0.8333, 1.0, 0.3331], ["N", 0.6667, 0.1667, 0.3331], ["N", 0.8333, 0.5, 0.3331], ["N", 0.0, 0.8333, 0.3331], ["N", 1.0, 0.3333, 0.3331], ["H", 0.3333, 1.0, 0.3131], ["H", 0.1667, 0.1667, 0.3131], ["H", 0.3333, 0.5, 0.3131], ["H", 0.5, 0.8333, 0.3131], ["H", 0.6667, 0.6667, 0.3131], ["H", 0.6667, 0.1667, 0.3131], ["H", 0.8333, 0.5, 0.3131], ["H", 0.0, 0.8333, 0.3131], ["H", 1.0, 0.3333, 0.3131], ["Ga", 0.9983, 0.4989, 0.9987], ["Ga", 0.1619, 0.8296, 0.9963], ["Ga", 0.9974, 0.9955, 0.0023], ["Ga", 0.1632, 0.327, 0.9978], ["Ga", 0.3273, 0.6616, 0.999], ["Ga", 0.3252, 0.1625, 0.9992], ["Ga", 0.4994, 0.4955, 0.9967], ["Ga", 0.6617, 0.8285, 0.0053], ["Ga", 0.4951, 0.0008, 0.9996], ["Ga", 0.6657, 0.3287, 0.0009], ["Ga", 0.832, 0.6608, 0.0001], ["Ga", 0.8301, 0.1653, 0.0077], ["N", 0.1651, 0.6656, 0.0121], ["N", 0.3273, 0.9965, 0.0119], ["N", 0.1629, 0.165, 0.0136], ["N", 0.332, 0.4959, 0.0105], ["N", 0.4958, 0.8311, 0.012], ["N", 0.4964, 0.3305, 0.0116], ["N", 0.6625, 0.6622, 0.0122], ["N", 0.8276, 0.9957, 0.0136], ["N", 0.6613, 0.1589, 0.0146], ["N", 0.8317, 0.4956, 0.0131], ["N", 0.9965, 0.8278, 0.0128], ["N", 0.9998, 0.3304, 0.0126], ["Ga", 0.1665, 0.6675, 0.05], ["Ga", 0.3311, 0.9991, 0.05], ["Ga", 0.1675, 0.1676, 0.0509], ["Ga", 0.3337, 0.4994, 0.0495], ["Ga", 0.4977, 0.8331, 0.051], ["Ga", 0.4988, 0.333, 0.05], ["Ga", 0.666, 0.6638, 0.051], ["Ga", 0.8338, 0.9989, 0.0525], ["Ga", 0.6641, 0.1658, 0.0522], ["Ga", 0.8338, 0.4994, 0.0507], ["Ga", 0.0006, 0.8318, 0.0505], ["Ga", 0.0031, 0.3359, 0.0512], ["N", 0.0, 0.5, 0.0633], ["N", 0.1667, 0.8333, 0.0633], ["N", 0.0, 0.0, 0.0633], ["N", 0.1667, 0.3333, 0.0633], ["N", 0.3333, 0.6667, 0.0633], ["N", 0.3333, 0.1667, 0.0633], ["N", 0.5, 0.5, 0.0633], ["N", 0.6667, 0.8333, 0.0633], ["N", 0.5, 0.0, 0.0633], ["N", 0.6667, 0.3333, 0.0633], ["N", 0.8333, 0.6667, 0.0633], ["N", 0.8333, 0.1667, 0.0633], ["Ga", 0.0, 0.5, 0.1016], ["Ga", 0.1667, 0.8333, 0.1016], ["Ga", 0.0, 0.0, 0.1016], ["Ga", 0.1667, 0.3333, 0.1016], ["Ga", 0.3333, 0.6667, 0.1016], ["Ga", 0.3333, 0.1667, 0.1016], ["Ga", 0.5, 0.5, 0.1016], ["Ga", 0.6667, 0.8333, 0.1016], ["Ga", 0.5, 0.0, 0.1016], ["Ga", 0.6667, 0.3333, 0.1016], ["Ga", 0.8333, 0.6667, 0.1016], ["Ga", 0.8333, 0.1667, 0.1016], ["N", 0.1667, 0.6667, 0.1141], ["N", 0.3333, 1.0, 0.1141], ["N", 0.1667, 0.1667, 0.1141], ["N", 0.3333, 0.5, 0.1141], ["N", 0.5, 0.8333, 0.1141], ["N", 0.5, 0.3333, 0.1141], ["N", 0.6667, 0.6667, 0.1141], ["N", 0.8333, 1.0, 0.1141], ["N", 0.6667, 0.1667, 0.1141], ["N", 0.8333, 0.5, 0.1141], ["N", 0.0, 0.8333, 0.1141], ["N", 1.0, 0.3333, 0.1141], ["Ga", 0.1667, 0.6667, 0.1524], ["Ga", 0.3333, 1.0, 0.1524], ["Ga", 0.1667, 0.1667, 0.1524], ["Ga", 0.3333, 0.5, 0.1524], ["Ga", 0.5, 0.8333, 0.1524], ["Ga", 0.5, 0.3333, 0.1524], ["Ga", 0.6667, 0.6667, 0.1524], ["Ga", 0.8333, 1.0, 0.1524], ["Ga", 0.6667, 0.1667, 0.1524], ["Ga", 0.8333, 0.5, 0.1524], ["Ga", 0.0, 0.8333, 0.1524], ["Ga", 1.0, 0.3333, 0.1524], ["N", 0.0, 0.5, 0.1649], ["N", 0.1667, 0.8333, 0.1649], ["N", 0.0, 0.0, 0.1649], ["N", 0.1667, 0.3333, 0.1649], ["N", 0.3333, 0.6667, 0.1649], ["N", 0.3333, 0.1667, 0.1649], ["N", 0.5, 0.5, 0.1649], ["N", 0.6667, 0.8333, 0.1649], ["N", 0.5, 0.0, 0.1649], ["N", 0.6667, 0.3333, 0.1649], ["N", 0.8333, 0.6667, 0.1649], ["N", 0.8333, 0.1667, 0.1649], ["Ga", 0.0, 0.5, 0.2032], ["Ga", 0.1667, 0.8333, 0.2032], ["Ga", 0.0, 0.0, 0.2032], ["Ga", 0.1667, 0.3333, 0.2032], ["Ga", 0.3333, 0.6667, 0.2032], ["Ga", 0.3333, 0.1667, 0.2032], ["Ga", 0.5, 0.5, 0.2032], ["Ga", 0.6667, 0.8333, 0.2032], ["Ga", 0.5, 0.0, 0.2032], ["Ga", 0.6667, 0.3333, 0.2032], ["Ga", 0.8333, 0.6667, 0.2032], ["Ga", 0.8333, 0.1667, 0.2032], ["N", 0.1667, 0.6667, 0.2157], ["N", 0.3333, 1.0, 0.2157], ["N", 0.1667, 0.1667, 0.2157], ["N", 0.3333, 0.5, 0.2157], ["N", 0.5, 0.8333, 0.2157], ["N", 0.5, 0.3333, 0.2157], ["N", 0.6667, 0.6667, 0.2157], ["N", 0.8333, 1.0, 0.2157], ["N", 0.6667, 0.1667, 0.2157], ["N", 0.8333, 0.5, 0.2157], ["N", 0.0, 0.8333, 0.2157], ["N", 1.0, 0.3333, 0.2157], ["H", 0.3333, 1.0, 0.2357], ["H", 0.1667, 0.1667, 0.2357], ["H", 0.3333, 0.5, 0.2357], ["H", 0.5, 0.8333, 0.2357], ["H", 0.6667, 0.6667, 0.2357], ["H", 0.6667, 0.1667, 0.2357], ["H", 0.8333, 0.5, 0.2357], ["H", 0.0, 0.8333, 0.2357], ["H", 1.0, 0.3333, 0.2357], ["O", 0.0753, 0.0667, 0.9207], ["O", 0.9414, 0.5203, 0.9028], ["Ca", 0.3944, 0.7178, 0.7318], ["Ca", 0.2945, 0.4226, 0.7677], ["Ca", 0.3301, 0.4893, 0.9364], ["Al", 0.0054, 0.4048, 0.8907], ["Al", 0.5598, 0.7969, 0.9099], ["O", 0.3434, 0.678, 0.963], ["O", 0.9355, 0.9993, 0.7435], ["Ca", 0.3058, 0.9862, 0.608], ["Ca", 0.6851, 0.5232, 0.7776], ["Al", 0.1371, 0.1404, 0.9513], ["O", 0.0209, 0.4468, 0.6941], ["Al", 0.0498, 0.408, 0.8202], ["O", 0.8939, 0.8833, 0.6319], ["O", 0.3313, 0.6656, 0.5849], ["O", 0.385, 0.0872, 0.7561], ["Ca", 0.5436, 0.8327, 0.606], ["Al", 0.8024, 0.7539, 0.8143], ["O", 0.4966, 0.4978, 0.5877], ["O", 0.8089, 0.1799, 0.7633], ["O", 0.068, 0.2284, 0.7087], ["O", 0.165, 0.3398, 0.5857], ["O", 0.7257, 0.5027, 0.8682], ["O", 0.9268, 0.4718, 0.7548], ["Ca", 0.896, 0.2715, 0.7238], ["O", 0.9871, 0.0068, 0.9675], ["O", 0.4797, 0.6186, 0.9014], ["O", 0.662, 0.4034, 0.9241], ["O", 0.7207, 0.1422, 0.6939], ["O", 0.3272, 0.168, 0.5854], ["O", 0.7909, 0.8171, 0.8441], ["Al", 0.0299, 0.0566, 0.7136], ["O", 0.2396, 0.4882, 0.7319], ["Al", 0.5802, 0.7568, 0.7826], ["Al", 0.1634, 0.4101, 0.702], ["O", 0.401, 0.8085, 0.9154], ["O", 0.7761, 0.6633, 0.9149], ["Ca", 0.6338, 0.5864, 0.7205], ["Ca", 0.8484, 0.5095, 0.6036], ["O", 0.0965, 0.879, 0.7652], ["O", 0.0909, 0.7524, 0.6796], ["Al", 0.2275, 0.9621, 0.742], ["Ca", 0.9693, 0.6172, 0.7187], ["O", 0.3875, 0.6568, 0.783], ["Al", 0.4195, 0.628, 0.6746], ["O", 0.1467, 0.5956, 0.8131], ["O", 0.6275, 0.858, 0.9416], ["O", 0.2972, 0.1538, 0.9633], ["Ca", 0.6688, 0.6684, 0.875], ["Ca", 0.4658, 0.89, 0.656], ["Al", 0.4634, 0.8431, 0.9487], ["Ca", 0.7514, 0.364, 0.6772], ["O", 0.2741, 0.7845, 0.6295], ["O", 0.166, 0.3067, 0.9621], ["O", 0.8661, 0.6367, 0.8088], ["Ca", 0.6452, 0.8984, 0.8417], ["O", 0.6443, 0.2948, 0.7712], ["O", 0.0066, 0.4822, 0.9642], ["Ca", 0.9289, 0.1055, 0.7853], ["Ca", 0.8594, 0.0563, 0.6539], ["Ca", 0.1445, 0.1464, 0.6126], ["O", 0.7158, 0.85, 0.584], ["O", 0.3225, 0.7171, 0.6858], ["Al", 0.2526, 0.8271, 0.6949], ["O", 0.3276, 0.1618, 0.6391], ["O", 0.6587, 0.0056, 0.6355], ["Ca", 0.8676, 0.0466, 0.9103], ["Ca", 0.5708, 0.0467, 0.7707], ["O", 0.4861, 0.4041, 0.7512], ["Al", 0.781, 0.5166, 0.8999], ["O", 0.8451, 0.6896, 0.5859], ["Ca", 0.6863, 0.1763, 0.6094], ["Ca", 0.0379, 0.6627, 0.7815], ["Al", 0.5083, 0.2592, 0.7473], ["O", 0.786, 0.5671, 0.6928], ["O", 0.9022, 0.9519, 0.6905], ["O", 0.0084, 0.9905, 0.5836], ["O", 0.0208, 0.2461, 0.6313], ["O", 0.0674, 0.5143, 0.6103], ["O", 0.8728, 0.2448, 0.5837], ["Ca", 0.3115, 0.6378, 0.8798], ["Ca", 0.5085, 0.3294, 0.6107], ["O", 0.4804, 0.9902, 0.9639], ["Ca", 0.3427, 0.5066, 0.6115], ["O", 0.6267, 0.6543, 0.8019], ["O", 0.5193, 0.5014, 0.9603], ["O", 0.6069, 0.7477, 0.7495], ["O", 0.5497, 0.2416, 0.7138], ["Al", 0.3253, 0.666, 0.8132], ["O", 0.8362, 0.6836, 0.7479], ["O", 0.8828, 0.246, 0.9045], ["O", 0.4556, 0.6756, 0.6419], ["O", 0.8806, 0.8881, 0.7913], ["O", 0.4158, 0.7228, 0.8414], ["O", 0.8131, 0.6462, 0.965], ["O", 0.1148, 0.3208, 0.8016], ["O", 0.3987, 0.996, 0.6869], ["Al", 0.9273, 0.8541, 0.7605], ["O", 0.879, 0.3622, 0.8086], ["O", 0.1375, 0.8123, 0.9612], ["O", 0.6785, 0.892, 0.8859], ["O", 0.1811, 0.0397, 0.7156], ["O", 0.557, 0.7058, 0.6966], ["O", 0.2854, 0.4539, 0.6766], ["O", 0.7175, 0.369, 0.6357], ["Al", 0.6772, 0.5507, 0.943], ["Ca", 0.7137, 0.9123, 0.7183], ["Ca", 0.8345, 0.3458, 0.9392], ["Al", 0.2027, 0.6883, 0.6009], ["Al", 0.0229, 0.3326, 0.603], ["Ca", 0.1293, 0.5879, 0.6583], ["O", 0.6647, 0.2831, 0.9676], ["Al", 0.8213, 0.3336, 0.7756], ["Ca", 0.9711, 0.8357, 0.9407], ["O", 0.1534, 0.7921, 0.5837], ["Ca", 0.3374, 0.1673, 0.682], ["Ca", 0.4848, 0.1804, 0.9427], ["O", 0.034, 0.4248, 0.8557], ["O", 0.1658, 0.4882, 0.9078], ["O", 0.4999, 0.0004, 0.5872], ["O", 0.6187, 0.9167, 0.7978], ["Al", 0.8618, 0.8482, 0.5984], ["Al", 0.5535, 0.0828, 0.7074], ["O", 0.2263, 0.8099, 0.7288], ["Ca", 0.8752, 0.5075, 0.841], ["Ca", 0.8994, 0.7725, 0.669], ["O", 0.5415, 0.9619, 0.7306], ["O", 0.6693, 0.3394, 0.5836], ["Ca", 0.1445, 0.6458, 0.9373]]}, "structure_after_r2scan": {"lattice_angstrom": [[9.567, 5.524, 0.0], [-9.567, 5.524, 0.0], [0.0, 0.0, 51.127]], "sites_fractional": [["Ga", 0.0034, 0.5027, 0.5411], ["Ga", 0.1651, 0.8335, 0.5482], ["Ga", 0.0059, 0.0061, 0.5482], ["Ga", 0.1737, 0.3386, 0.5494], ["Ga", 0.339, 0.6691, 0.5487], ["Ga", 0.3349, 0.1711, 0.5498], ["Ga", 0.504, 0.5031, 0.5521], ["Ga", 0.6772, 0.8398, 0.5489], ["Ga", 0.5011, 0.0045, 0.5511], ["Ga", 0.6658, 0.335, 0.5489], ["Ga", 0.8365, 0.6757, 0.5499], ["Ga", 0.8398, 0.1773, 0.5495], ["N", 0.1724, 0.6694, 0.5354], ["N", 0.3341, 0.0014, 0.537], ["N", 0.1702, 0.1728, 0.5361], ["N", 0.3387, 0.5037, 0.5368], ["N", 0.5058, 0.8383, 0.5376], ["N", 0.5014, 0.3376, 0.5365], ["N", 0.6683, 0.6684, 0.5367], ["N", 0.8396, 0.0105, 0.5363], ["N", 0.6692, 0.1691, 0.5368], ["N", 0.8367, 0.5064, 0.5368], ["N", 0.002, 0.8366, 0.5356], ["N", 0.0073, 0.3378, 0.5352], ["Ga", 0.1697, 0.6692, 0.497], ["Ga", 0.3343, 0.0011, 0.4987], ["Ga", 0.1675, 0.1674, 0.4983], ["Ga", 0.3347, 0.5001, 0.4987], ["Ga", 0.5016, 0.835, 0.4989], ["Ga", 0.4993, 0.3342, 0.4987], ["Ga", 0.6658, 0.666, 0.4987], ["Ga", 0.8342, 0.0014, 0.4983], ["Ga", 0.6665, 0.1662, 0.4987], ["Ga", 0.8312, 0.501, 0.4976], ["Ga", 0.9999, 0.8336, 0.498], ["Ga", 0.001, 0.3313, 0.4971], ["N", 0.0, 0.5, 0.4855], ["N", 0.1667, 0.8333, 0.4855], ["N", 0.0, 0.0, 0.4855], ["N", 0.1667, 0.3333, 0.4855], ["N", 0.3333, 0.6667, 0.4855], ["N", 0.3333, 0.1667, 0.4855], ["N", 0.5, 0.5, 0.4855], ["N", 0.6667, 0.8333, 0.4855], ["N", 0.5, 0.0, 0.4855], ["N", 0.6667, 0.3333, 0.4855], ["N", 0.8333, 0.6667, 0.4855], ["N", 0.8333, 0.1667, 0.4855], ["Ga", 0.0, 0.5, 0.4472], ["Ga", 0.1667, 0.8333, 0.4472], ["Ga", 0.0, 0.0, 0.4472], ["Ga", 0.1667, 0.3333, 0.4472], ["Ga", 0.3333, 0.6667, 0.4472], ["Ga", 0.3333, 0.1667, 0.4472], ["Ga", 0.5, 0.5, 0.4472], ["Ga", 0.6667, 0.8333, 0.4472], ["Ga", 0.5, 0.0, 0.4472], ["Ga", 0.6667, 0.3333, 0.4472], ["Ga", 0.8333, 0.6667, 0.4472], ["Ga", 0.8333, 0.1667, 0.4472], ["N", 0.1667, 0.6667, 0.4347], ["N", 0.3333, 1.0, 0.4347], ["N", 0.1667, 0.1667, 0.4347], ["N", 0.3333, 0.5, 0.4347], ["N", 0.5, 0.8333, 0.4347], ["N", 0.5, 0.3333, 0.4347], ["N", 0.6667, 0.6667, 0.4347], ["N", 0.8333, 1.0, 0.4347], ["N", 0.6667, 0.1667, 0.4347], ["N", 0.8333, 0.5, 0.4347], ["N", 0.0, 0.8333, 0.4347], ["N", 1.0, 0.3333, 0.4347], ["Ga", 0.1667, 0.6667, 0.3964], ["Ga", 0.3333, 1.0, 0.3964], ["Ga", 0.1667, 0.1667, 0.3964], ["Ga", 0.3333, 0.5, 0.3964], ["Ga", 0.5, 0.8333, 0.3964], ["Ga", 0.5, 0.3333, 0.3964], ["Ga", 0.6667, 0.6667, 0.3964], ["Ga", 0.8333, 1.0, 0.3964], ["Ga", 0.6667, 0.1667, 0.3964], ["Ga", 0.8333, 0.5, 0.3964], ["Ga", 0.0, 0.8333, 0.3964], ["Ga", 1.0, 0.3333, 0.3964], ["N", 0.0, 0.5, 0.3839], ["N", 0.1667, 0.8333, 0.3839], ["N", 0.0, 0.0, 0.3839], ["N", 0.1667, 0.3333, 0.3839], ["N", 0.3333, 0.6667, 0.3839], ["N", 0.3333, 0.1667, 0.3839], ["N", 0.5, 0.5, 0.3839], ["N", 0.6667, 0.8333, 0.3839], ["N", 0.5, 0.0, 0.3839], ["N", 0.6667, 0.3333, 0.3839], ["N", 0.8333, 0.6667, 0.3839], ["N", 0.8333, 0.1667, 0.3839], ["Ga", 0.0, 0.5, 0.3456], ["Ga", 0.1667, 0.8333, 0.3456], ["Ga", 0.0, 0.0, 0.3456], ["Ga", 0.1667, 0.3333, 0.3456], ["Ga", 0.3333, 0.6667, 0.3456], ["Ga", 0.3333, 0.1667, 0.3456], ["Ga", 0.5, 0.5, 0.3456], ["Ga", 0.6667, 0.8333, 0.3456], ["Ga", 0.5, 0.0, 0.3456], ["Ga", 0.6667, 0.3333, 0.3456], ["Ga", 0.8333, 0.6667, 0.3456], ["Ga", 0.8333, 0.1667, 0.3456], ["N", 0.1667, 0.6667, 0.3331], ["N", 0.3333, 1.0, 0.3331], ["N", 0.1667, 0.1667, 0.3331], ["N", 0.3333, 0.5, 0.3331], ["N", 0.5, 0.8333, 0.3331], ["N", 0.5, 0.3333, 0.3331], ["N", 0.6667, 0.6667, 0.3331], ["N", 0.8333, 1.0, 0.3331], ["N", 0.6667, 0.1667, 0.3331], ["N", 0.8333, 0.5, 0.3331], ["N", 0.0, 0.8333, 0.3331], ["N", 1.0, 0.3333, 0.3331], ["H", 0.3333, 1.0, 0.3131], ["H", 0.1667, 0.1667, 0.3131], ["H", 0.3333, 0.5, 0.3131], ["H", 0.5, 0.8333, 0.3131], ["H", 0.6667, 0.6667, 0.3131], ["H", 0.6667, 0.1667, 0.3131], ["H", 0.8333, 0.5, 0.3131], ["H", 0.0, 0.8333, 0.3131], ["H", 1.0, 0.3333, 0.3131], ["Ga", 0.995, 0.4956, 0.9988], ["Ga", 0.1613, 0.8299, 0.9969], ["Ga", 0.9963, 0.9963, 0.0019], ["Ga", 0.1634, 0.327, 0.9979], ["Ga", 0.3254, 0.6605, 0.0], ["Ga", 0.3262, 0.1629, 1.0], ["Ga", 0.5028, 0.4956, 0.997], ["Ga", 0.6586, 0.8286, 0.9966], ["Ga", 0.494, 0.0009, 0.0015], ["Ga", 0.6677, 0.3286, 0.0005], ["Ga", 0.8305, 0.6612, 0.0005], ["Ga", 0.8295, 0.1637, 0.007], ["N", 0.1618, 0.6635, 0.012], ["N", 0.3253, 0.9962, 0.0126], ["N", 0.1626, 0.1651, 0.0135], ["N", 0.3329, 0.4953, 0.0104], ["N", 0.496, 0.83, 0.0115], ["N", 0.4983, 0.3299, 0.0117], ["N", 0.6622, 0.6665, 0.0111], ["N", 0.8234, 0.9919, 0.012], ["N", 0.6624, 0.1604, 0.0147], ["N", 0.8314, 0.4958, 0.0132], ["N", 0.9966, 0.8291, 0.0126], ["N", 0.9997, 0.3297, 0.0125], ["Ga", 0.166, 0.6672, 0.05], ["Ga", 0.3308, 0.999, 0.0505], ["Ga", 0.167, 0.1674, 0.0509], ["Ga", 0.3339, 0.4991, 0.0496], ["Ga", 0.5, 0.8327, 0.0501], ["Ga", 0.4994, 0.3333, 0.0501], ["Ga", 0.6656, 0.6666, 0.0498], ["Ga", 0.8315, 0.9966, 0.0512], ["Ga", 0.6646, 0.1662, 0.0523], ["Ga", 0.8336, 0.4997, 0.0508], ["Ga", 0.0005, 0.832, 0.0504], ["Ga", 0.0026, 0.3354, 0.0511], ["N", 0.0, 0.5, 0.0633], ["N", 0.1667, 0.8333, 0.0633], ["N", 0.0, 0.0, 0.0633], ["N", 0.1667, 0.3333, 0.0633], ["N", 0.3333, 0.6667, 0.0633], ["N", 0.3333, 0.1667, 0.0633], ["N", 0.5, 0.5, 0.0633], ["N", 0.6667, 0.8333, 0.0633], ["N", 0.5, 0.0, 0.0633], ["N", 0.6667, 0.3333, 0.0633], ["N", 0.8333, 0.6667, 0.0633], ["N", 0.8333, 0.1667, 0.0633], ["Ga", 0.0, 0.5, 0.1016], ["Ga", 0.1667, 0.8333, 0.1016], ["Ga", 0.0, 0.0, 0.1016], ["Ga", 0.1667, 0.3333, 0.1016], ["Ga", 0.3333, 0.6667, 0.1016], ["Ga", 0.3333, 0.1667, 0.1016], ["Ga", 0.5, 0.5, 0.1016], ["Ga", 0.6667, 0.8333, 0.1016], ["Ga", 0.5, 0.0, 0.1016], ["Ga", 0.6667, 0.3333, 0.1016], ["Ga", 0.8333, 0.6667, 0.1016], ["Ga", 0.8333, 0.1667, 0.1016], ["N", 0.1667, 0.6667, 0.1141], ["N", 0.3333, 1.0, 0.1141], ["N", 0.1667, 0.1667, 0.1141], ["N", 0.3333, 0.5, 0.1141], ["N", 0.5, 0.8333, 0.1141], ["N", 0.5, 0.3333, 0.1141], ["N", 0.6667, 0.6667, 0.1141], ["N", 0.8333, 1.0, 0.1141], ["N", 0.6667, 0.1667, 0.1141], ["N", 0.8333, 0.5, 0.1141], ["N", 0.0, 0.8333, 0.1141], ["N", 1.0, 0.3333, 0.1141], ["Ga", 0.1667, 0.6667, 0.1524], ["Ga", 0.3333, 1.0, 0.1524], ["Ga", 0.1667, 0.1667, 0.1524], ["Ga", 0.3333, 0.5, 0.1524], ["Ga", 0.5, 0.8333, 0.1524], ["Ga", 0.5, 0.3333, 0.1524], ["Ga", 0.6667, 0.6667, 0.1524], ["Ga", 0.8333, 1.0, 0.1524], ["Ga", 0.6667, 0.1667, 0.1524], ["Ga", 0.8333, 0.5, 0.1524], ["Ga", 0.0, 0.8333, 0.1524], ["Ga", 1.0, 0.3333, 0.1524], ["N", 0.0, 0.5, 0.1649], ["N", 0.1667, 0.8333, 0.1649], ["N", 0.0, 0.0, 0.1649], ["N", 0.1667, 0.3333, 0.1649], ["N", 0.3333, 0.6667, 0.1649], ["N", 0.3333, 0.1667, 0.1649], ["N", 0.5, 0.5, 0.1649], ["N", 0.6667, 0.8333, 0.1649], ["N", 0.5, 0.0, 0.1649], ["N", 0.6667, 0.3333, 0.1649], ["N", 0.8333, 0.6667, 0.1649], ["N", 0.8333, 0.1667, 0.1649], ["Ga", 0.0, 0.5, 0.2032], ["Ga", 0.1667, 0.8333, 0.2032], ["Ga", 0.0, 0.0, 0.2032], ["Ga", 0.1667, 0.3333, 0.2032], ["Ga", 0.3333, 0.6667, 0.2032], ["Ga", 0.3333, 0.1667, 0.2032], ["Ga", 0.5, 0.5, 0.2032], ["Ga", 0.6667, 0.8333, 0.2032], ["Ga", 0.5, 0.0, 0.2032], ["Ga", 0.6667, 0.3333, 0.2032], ["Ga", 0.8333, 0.6667, 0.2032], ["Ga", 0.8333, 0.1667, 0.2032], ["N", 0.1667, 0.6667, 0.2157], ["N", 0.3333, 1.0, 0.2157], ["N", 0.1667, 0.1667, 0.2157], ["N", 0.3333, 0.5, 0.2157], ["N", 0.5, 0.8333, 0.2157], ["N", 0.5, 0.3333, 0.2157], ["N", 0.6667, 0.6667, 0.2157], ["N", 0.8333, 1.0, 0.2157], ["N", 0.6667, 0.1667, 0.2157], ["N", 0.8333, 0.5, 0.2157], ["N", 0.0, 0.8333, 0.2157], ["N", 1.0, 0.3333, 0.2157], ["H", 0.3333, 1.0, 0.2357], ["H", 0.1667, 0.1667, 0.2357], ["H", 0.3333, 0.5, 0.2357], ["H", 0.5, 0.8333, 0.2357], ["H", 0.6667, 0.6667, 0.2357], ["H", 0.6667, 0.1667, 0.2357], ["H", 0.8333, 0.5, 0.2357], ["H", 0.0, 0.8333, 0.2357], ["H", 1.0, 0.3333, 0.2357], ["O", 0.1073, 0.0777, 0.9199], ["O", 0.95, 0.5211, 0.9024], ["Ca", 0.4072, 0.7441, 0.7335], ["Ca", 0.3096, 0.4495, 0.7697], ["Ca", 0.3387, 0.4937, 0.9383], ["Al", 0.0329, 0.4259, 0.8897], ["Al", 0.6101, 0.8122, 0.9211], ["O", 0.3306, 0.6742, 0.9632], ["O", 0.9427, 0.016, 0.7446], ["Ca", 0.3007, 0.9893, 0.6077], ["Ca", 0.6957, 0.5464, 0.7817], ["Al", 0.1465, 0.1447, 0.9515], ["O", 0.0394, 0.4734, 0.6966], ["Al", 0.063, 0.4312, 0.82], ["O", 0.8924, 0.8909, 0.6321], ["O", 0.3301, 0.67, 0.5852], ["O", 0.3964, 0.1116, 0.7573], ["Ca", 0.5428, 0.8404, 0.6066], ["Al", 0.8238, 0.7883, 0.8173], ["O", 0.4915, 0.5003, 0.5878], ["O", 0.8187, 0.2025, 0.7636], ["O", 0.0795, 0.2522, 0.7118], ["O", 0.1647, 0.346, 0.5858], ["O", 0.7428, 0.5248, 0.8683], ["O", 0.9408, 0.4946, 0.755], ["Ca", 0.9023, 0.2939, 0.7235], ["O", 0.995, 0.0107, 0.9668], ["O", 0.5157, 0.6396, 0.9083], ["O", 0.6684, 0.4001, 0.9229], ["O", 0.7258, 0.1678, 0.694], ["O", 0.3243, 0.1705, 0.585], ["O", 0.8151, 0.8584, 0.8472], ["Al", 0.0395, 0.0788, 0.7151], ["O", 0.2628, 0.5161, 0.7336], ["Al", 0.5946, 0.7837, 0.7853], ["Al", 0.1782, 0.4334, 0.7047], ["O", 0.4667, 0.8482, 0.9196], ["O", 0.7902, 0.6629, 0.9162], ["Ca", 0.6453, 0.6111, 0.7233], ["Ca", 0.8441, 0.5191, 0.6057], ["O", 0.1083, 0.9027, 0.7668], ["O", 0.1008, 0.7728, 0.6807], ["Al", 0.2382, 0.9853, 0.7434], ["Ca", 0.9791, 0.638, 0.7197], ["O", 0.4035, 0.6811, 0.7868], ["Al", 0.4294, 0.6485, 0.6763], ["O", 0.1614, 0.6211, 0.8147], ["O", 0.6231, 0.8345, 0.9578], ["O", 0.3038, 0.1574, 0.9641], ["Ca", 0.6967, 0.6955, 0.8785], ["Ca", 0.4653, 0.9067, 0.6561], ["Al", 0.4618, 0.8438, 0.9538], ["Ca", 0.7405, 0.3811, 0.6784], ["O", 0.2719, 0.7899, 0.6295], ["O", 0.1704, 0.3096, 0.9619], ["O", 0.8862, 0.6705, 0.8117], ["Ca", 0.658, 0.9233, 0.8426], ["O", 0.6574, 0.3196, 0.7721], ["O", 0.9962, 0.4701, 0.9641], ["Ca", 0.9449, 0.1331, 0.7849], ["Ca", 0.8583, 0.0662, 0.6539], ["Ca", 0.1403, 0.1509, 0.6127], ["O", 0.7129, 0.8537, 0.5842], ["O", 0.3336, 0.7398, 0.6871], ["Al", 0.2615, 0.8479, 0.6964], ["O", 0.3223, 0.1668, 0.639], ["O", 0.6579, 0.0149, 0.6355], ["Ca", 0.9495, 0.0801, 0.8947], ["Ca", 0.5826, 0.0712, 0.7721], ["O", 0.5007, 0.4308, 0.7538], ["Al", 0.7899, 0.5183, 0.9], ["O", 0.8434, 0.695, 0.586], ["Ca", 0.6861, 0.1845, 0.6096], ["Ca", 0.0486, 0.6848, 0.7824], ["Al", 0.5192, 0.2843, 0.7487], ["O", 0.7933, 0.5893, 0.6942], ["O", 0.9138, 0.9778, 0.6913], ["O", 0.0061, 0.9938, 0.5836], ["O", 0.0201, 0.253, 0.6314], ["O", 0.0626, 0.5185, 0.61], ["O", 0.8715, 0.2453, 0.5838], ["Ca", 0.3673, 0.6896, 0.8864], ["Ca", 0.5038, 0.3319, 0.6103], ["O", 0.4805, 0.9963, 0.9658], ["Ca", 0.3433, 0.5146, 0.6126], ["O", 0.6464, 0.6887, 0.8057], ["O", 0.5248, 0.4942, 0.9603], ["O", 0.6192, 0.775, 0.752], ["O", 0.5556, 0.2644, 0.7148], ["Al", 0.3391, 0.6914, 0.8167], ["O", 0.8458, 0.7031, 0.7512], ["O", 0.9255, 0.2594, 0.9021], ["O", 0.4578, 0.6895, 0.643], ["O", 0.8974, 0.918, 0.7934], ["O", 0.432, 0.7543, 0.8448], ["O", 0.819, 0.6472, 0.9653], ["O", 0.1268, 0.3444, 0.8011], ["O", 0.4058, 0.0166, 0.6878], ["Al", 0.9382, 0.876, 0.7628], ["O", 0.8948, 0.3937, 0.8083], ["O", 0.1402, 0.8134, 0.9615], ["O", 0.7324, 0.9061, 0.8975], ["O", 0.1894, 0.0598, 0.7168], ["O", 0.5683, 0.7277, 0.6981], ["O", 0.2953, 0.4739, 0.6784], ["O", 0.7051, 0.374, 0.6365], ["Al", 0.6847, 0.5439, 0.9436], ["Ca", 0.7232, 0.9349, 0.7197], ["Ca", 0.8382, 0.3274, 0.9374], ["Al", 0.2002, 0.6918, 0.6011], ["Al", 0.0218, 0.3382, 0.603], ["Ca", 0.1387, 0.6047, 0.6603], ["O", 0.6756, 0.2888, 0.967], ["Al", 0.8342, 0.3578, 0.7757], ["Ca", 0.9751, 0.8398, 0.9412], ["O", 0.1524, 0.7952, 0.5834], ["Ca", 0.3375, 0.1812, 0.6818], ["Ca", 0.4888, 0.1829, 0.9436], ["O", 0.0442, 0.4351, 0.8548], ["O", 0.1941, 0.5211, 0.9067], ["O", 0.499, 0.0071, 0.5872], ["O", 0.6317, 0.9441, 0.8003], ["Al", 0.8595, 0.8532, 0.5987], ["Al", 0.56, 0.1053, 0.7084], ["O", 0.2367, 0.8326, 0.7303], ["Ca", 0.9007, 0.5369, 0.8425], ["Ca", 0.9083, 0.7941, 0.6705], ["O", 0.5525, 0.987, 0.7317], ["O", 0.6722, 0.3486, 0.5839], ["Ca", 0.1316, 0.6371, 0.9393]]}, "definitions": "The barrier for holes is the channel's valence edge less the insulator's, and that for electrons is the insulator's conduction edge less the channel's. By our own rule, the glass's valence edge passes over one filled level for every 20 anions, which in oxides usually puts it 0.2 to 0.7 eV under the highest, and with nitrogen can put it further. Its conduction edge passes over up to as many empty levels that are spread over fewer than ten atoms.", "run_times": ["r²SCAN and HSE06 on the channel's crystal (4 atoms): 11 s on 16 vCPUs (Intel Xeon).", "melt, quench and vibrations of the glass with PET-MAD, 6 runs (121 atoms): 2,445 to 3,901 s each on 4 vCPUs (AMD EPYC).", "r²SCAN relaxation of the glass in the DFT code, 6 runs (121 atoms): 90 to 848 s each on 16 vCPUs (AMD EPYC).", "levels of the glass in the DFT code, once with HSE06 and twice with dielectric-dependent PBE0, 6 runs (121 atoms): 281 to 535 s each on 16 vCPUs (AMD EPYC, Intel Xeon).", "melt and quench of the insulator on the channel with PET-MAD, 10 runs (298 atoms): 1,036 to 2,084 s each on 16 vCPUs (AMD EPYC, Intel Xeon).", "r²SCAN relaxation of the stack in the DFT code, 10 runs (388 atoms): 437 to 1,023 s each on 16 vCPUs (Intel Xeon)."]}